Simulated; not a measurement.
{"formula": "BaMg2PtSi", "space_group": "I4mm", "property": "optical response and colour of a metal", "method": {"name": "r²SCAN", "program": "dft", "known_error": "In our tests on 21 metals, its reflectance near 633 nm missed the measured one by 4 percentage points in the median, but by 19 to 28 in copper, TiN and AuAl₂, and in an earlier test by 38 in VN."}, "notes": ["The spectrum is that of independent particles, without local fields or spin–orbit coupling. The free electrons' damping isn't calculated, but taken as 0.1 eV. The transitions between bands are smeared by 0.1 eV, and their lifetimes, which would smooth peaks and dips, are left out.", "A reflectance is a flat surface's at normal incidence, and the colour is that of its mirror reflection in daylight. They and ε are means over polarisations. The film is free-standing and has that mean ε, and the sunlight is AM1.5G. The sphere is far smaller than the wavelength, and a value for a range is a mean over photon energy. The dip is the lowest clear local minimum from 390 to 750 nm, and its place is only rough.", "The lowest plasmon is taken as the first energy at which ε₁ rises through zero with an ε₂ under 2, or under 5 if that zero is sharp. The strongest peak of energy loss can lie far higher. Over 8 eV ε₁ often grazes zero, so the plasmon can be many eV wide, and another zero could have counted. Its energy hasn't been tested against measurement."], "structure": {"cell": {"a": 4.573, "c": 11.212}, "sites": [["Ba", "2a", 0, 0, 0], ["Mg", "4b", 0, 0.5, 0.2472], ["Pt", "2a", 0, 0, 0.3885], ["Si", "2a", 0, 0, 0.6056]], "relaxed_in": "r²SCAN", "starting_structure": "a calculated one from the Open Quantum Materials Database"}, "values": {"unscreened_plasma_energy_of_free_electrons_eV": 3.93, "least_unscreened_plasma_energy_over_polarisations_eV": 2.91, "polarisation_of_plasmon_and_onset": "along c", "lowest_plasmon_eV": 11.13, "interband_onset_eV": null, "reflectance_percent": {"450 nm": 47, "550 nm": 58, "633 nm": 56, "650 nm": 56}, "permittivity_at_633_nm": {"ε1": -1.7, "ε2": 19}, "dip_in_reflectance": {"wavelength_nm": 440, "reflectance_percent": 46}, "interband_ε2": {"0.5 eV": 13, "0.75 eV": 16, "1 eV": 16, "1.25 eV": 17, "1.5 eV": 23, "2 eV": 19, "3 eV": 12, "5 eV": 4.6}, "plasmonic_quality_−ε1/ε2_at_633_nm": 0.09, "colour_CIELAB": {"L*": 80, "a*": -5, "b*": 7, "C*": 9}, "sunlight_absorbed_by_an_opaque_piece_percent": 46, "daylight_through_a_10_nm_film_percent": 25, "width_of_hyperbolic_range_eV": 0.0, "absorption_of_a_small_sphere_in_water_um2_per_um3": {"400 to 700 nm": 18, "700 to 1350 nm": 5.0}, "mean_interband_ε2_from_800_to_2500_nm": 17}, "ground_state": {"method": "r²SCAN", "program": "dft", "energy_above_hull_meV_per_atom": 92, "magnetic_order": "none"}, "notes_on_the_results": {"notes": ["The free electrons' plasma energy is 3.93 eV (2.9 across c and 5.4 along c). The plasmon is given for light polarised along c, where the crystal conducts best. That polarisation's ε₁ first rises through zero at 1.28 eV, but with an ε₂ of 18 that is too damped to count as a plasmon. The lowest zero that is sharp, or has little loss, is the plasmon at 11.13 eV.", "Up to 8 eV, the mean ε₂ of the transitions between bands has local peaks of 26 at 1.6 eV and 6.0 at 5.3 eV. For light polarised along c, the ε₂ of the transitions between bands is already over 1 at 0.3 eV, the lowest energy that is looked at, so no onset is given. A clear window, in which it stays under 1 just above the plasmon, is looked for only where the plasmon lies under 5 eV.", "At 633 nm, by axis, ε is 4.3 + 19i across c and −14 + 20i along c. Depending on the polarisation, it reflects 50% across c and 69% along c, a contrast of 20 points by the unrounded values.", "Between 0.5 and 5 eV, a small sphere of it in water absorbs with its most prominent peak at 4.72 eV, where its cross-section for each volume is 95 μm² per μm³ and ε is −2.2 + 3.2i for the polarisation that absorbs most. The sphere's plasmon needs ε₁ near −3.5 and a small ε₂.", "From 0.59 eV to 1.27 eV, ε₁ is negative for one polarisation and positive for another, and that is the widest of several such stretches. But to count as hyperbolic it has to be larger in size than ε₂ in both, and no such range is 0.05 eV wide. Within that stretch it comes nearest at 1.01 eV, where ε is 12 + 16i across c and −16 + 20i along c."]}, "run_times": {"this_property": ["r²SCAN single point with independent-particle optics (5 atoms, 512 k-points, 71 bands, k·p interpolation between the k-points): 51 s on 4 vCPUs (Intel Xeon)."]}}